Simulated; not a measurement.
{"material": "amorphous Ti₀.₈B₀.₂O₁.₃₈N₀.₃₅ on GaN", "family": "amorphous insulators on GaN and silicon carbide", "design": {"channel": "GaN", "host": "Ti", "guest": "B", "share": 0.2, "nitrogen": 0.2}, "what": "one periodic stack of amorphous Ti₀.₈B₀.₂O₁.₃₈N₀.₃₅ and GaN(0001), with two interfaces", "formula": "Ga120Ti36B9H18N137O69", "method": "Quenched from the melt with the learned potential PET-MAD, and partly relaxed in r²SCAN with the channel's inner planes held. The barriers use this stack's line-up, HSE06 edges for the channel, and dielectric-dependent PBE0 edges for the vibrating glass. The channel is two mirrored halves, whose backs are capped with hydrogen and face each other across a gap.", "check_against_measurements": {"summary": "Barriers for holes were compared with 18 photoemission values from three groups, mostly of simple oxides on GaN. A change of insulator within one group's values was 0.63 eV off, against 1.03 eV for predicting no change, but among the metal oxides alone it was hardly better than predicting no change. Barriers for electrons failed the same check (1.6 eV off, no better than no change), and oxynitrides, the interface's own dipole and the other properties are unchecked.", "properties": {"barrier for holes": {"bar": "missed, with an error in a change of 0.63 eV, where 0.5 was allowed and predicting no change gives 1.03", "least_change_taken_as_resolved": "0.65 eV"}}, "failed": {"barrier for electrons": "an error in a change of 1.63 eV, against a bar of 0.50 and 1.60 for predicting no change"}}, "known_limit": "Against 12 measured cases on GaN and SiC, ten of this method's conduction edges were within about 0.8 eV, as often high as low. MgO's was about 3 eV too low, and that of an oxide of Al and Ti 1.5 eV too high. So a change in the barrier for electrons between insulators was no better than predicting none.", "caveats": ["By our own rule, a cell is partly crystallised if its cations' strongest Bragg peak is over half a perfect crystal's. Glassy ones have 0.15 to 0.4 of it, and some lie between.", "The hybrid's gaps of these glasses can miss those of real films by about 2 eV either way. Silica's is 9.9 eV against a measured 8.9 (Afanas'ev and Stesmans, 2000), and MgO's barriers on GaN are 2.3 eV for holes and 0.1 for electrons, against a measured 1.2 and 2.8 (Supardan and colleagues, 2019)."], "against_photoemission": "This very pair wasn't compared. In the check's TiO₂ on GaN, the insulator's conduction edge over the channel's valence edge is 0.53 eV above one group's measured value, and the barrier for holes is 0.34 eV above one group's measured value. Nitrogen moves the valence edge, and this design may miss by another amount.", "quench_ps": 13.8, "partly_crystallised": false, "strongest_bragg_peak_of_the_cations": 0.182, "barriers_ev": {"electrons": 0.43, "holes": 0.391}, "r2scan_gap_at_one_k_point_ev": 1.995, "largest_force_left_ev_angstrom": 0.213, "structure_from_learned_potential": {"lattice_angstrom": [[9.567, 5.524, 0.0], [-9.567, 5.524, 0.0], [0.0, 0.0, 47.032]], "sites_fractional": [["Ga", 0.9988, 0.5007, 0.5974], ["Ga", 0.1641, 0.8324, 0.5952], ["Ga", 0.0017, 0.0031, 0.5955], ["Ga", 0.1624, 0.3338, 0.5966], ["Ga", 0.3337, 0.6655, 0.596], ["Ga", 0.3303, 0.1764, 0.597], ["Ga", 0.5049, 0.5023, 0.5959], ["Ga", 0.6648, 0.832, 0.5963], ["Ga", 0.4911, 0.9968, 0.5986], ["Ga", 0.6612, 0.3298, 0.5967], ["Ga", 0.8348, 0.6693, 0.5949], ["Ga", 0.8287, 0.1646, 0.5937], ["N", 0.1664, 0.6657, 0.5829], ["N", 0.3291, 0.0055, 0.5841], ["N", 0.1643, 0.1707, 0.5822], ["N", 0.3336, 0.497, 0.5831], ["N", 0.4989, 0.8351, 0.5835], ["N", 0.4993, 0.3344, 0.5819], ["N", 0.6689, 0.6693, 0.5815], ["N", 0.8322, 0.9982, 0.5828], ["N", 0.6583, 0.161, 0.583], ["N", 0.8304, 0.4983, 0.5838], ["N", 1.0, 0.835, 0.5816], ["N", 0.9981, 0.3352, 0.5822], ["Ga", 0.1666, 0.6661, 0.5414], ["Ga", 0.3334, 0.0015, 0.542], ["Ga", 0.1669, 0.1675, 0.5412], ["Ga", 0.3335, 0.4991, 0.5416], ["Ga", 0.5001, 0.8341, 0.5418], ["Ga", 0.4999, 0.3335, 0.5412], ["Ga", 0.6669, 0.667, 0.5408], ["Ga", 0.8332, 0.9991, 0.5412], ["Ga", 0.6645, 0.1655, 0.5415], ["Ga", 0.8328, 0.4993, 0.5417], ["Ga", 0.0, 0.8337, 0.5408], ["Ga", 0.0006, 0.3342, 0.5411], ["N", 0.0, 0.5, 0.5277], ["N", 0.1667, 0.8333, 0.5277], ["N", 0.0, 0.0, 0.5277], ["N", 0.1667, 0.3333, 0.5277], ["N", 0.3333, 0.6667, 0.5277], ["N", 0.3333, 0.1667, 0.5277], ["N", 0.5, 0.5, 0.5277], ["N", 0.6667, 0.8333, 0.5277], ["N", 0.5, 0.0, 0.5277], ["N", 0.6667, 0.3333, 0.5277], ["N", 0.8333, 0.6667, 0.5277], ["N", 0.8333, 0.1667, 0.5277], ["Ga", 0.0, 0.5, 0.4861], ["Ga", 0.1667, 0.8333, 0.4861], ["Ga", 0.0, 0.0, 0.4861], ["Ga", 0.1667, 0.3333, 0.4861], ["Ga", 0.3333, 0.6667, 0.4861], ["Ga", 0.3333, 0.1667, 0.4861], ["Ga", 0.5, 0.5, 0.4861], ["Ga", 0.6667, 0.8333, 0.4861], ["Ga", 0.5, 0.0, 0.4861], ["Ga", 0.6667, 0.3333, 0.4861], ["Ga", 0.8333, 0.6667, 0.4861], ["Ga", 0.8333, 0.1667, 0.4861], ["N", 0.1667, 0.6667, 0.4725], ["N", 0.3333, 1.0, 0.4725], ["N", 0.1667, 0.1667, 0.4725], ["N", 0.3333, 0.5, 0.4725], ["N", 0.5, 0.8333, 0.4725], ["N", 0.5, 0.3333, 0.4725], ["N", 0.6667, 0.6667, 0.4725], ["N", 0.8333, 1.0, 0.4725], ["N", 0.6667, 0.1667, 0.4725], ["N", 0.8333, 0.5, 0.4725], ["N", 0.0, 0.8333, 0.4725], ["N", 1.0, 0.3333, 0.4725], ["Ga", 0.1667, 0.6667, 0.4309], ["Ga", 0.3333, 1.0, 0.4309], ["Ga", 0.1667, 0.1667, 0.4309], ["Ga", 0.3333, 0.5, 0.4309], ["Ga", 0.5, 0.8333, 0.4309], ["Ga", 0.5, 0.3333, 0.4309], ["Ga", 0.6667, 0.6667, 0.4309], ["Ga", 0.8333, 1.0, 0.4309], ["Ga", 0.6667, 0.1667, 0.4309], ["Ga", 0.8333, 0.5, 0.4309], ["Ga", 0.0, 0.8333, 0.4309], ["Ga", 1.0, 0.3333, 0.4309], ["N", 0.0, 0.5, 0.4173], ["N", 0.1667, 0.8333, 0.4173], ["N", 0.0, 0.0, 0.4173], ["N", 0.1667, 0.3333, 0.4173], ["N", 0.3333, 0.6667, 0.4173], ["N", 0.3333, 0.1667, 0.4173], ["N", 0.5, 0.5, 0.4173], ["N", 0.6667, 0.8333, 0.4173], ["N", 0.5, 0.0, 0.4173], ["N", 0.6667, 0.3333, 0.4173], ["N", 0.8333, 0.6667, 0.4173], ["N", 0.8333, 0.1667, 0.4173], ["Ga", 0.0, 0.5, 0.3757], ["Ga", 0.1667, 0.8333, 0.3757], ["Ga", 0.0, 0.0, 0.3757], ["Ga", 0.1667, 0.3333, 0.3757], ["Ga", 0.3333, 0.6667, 0.3757], ["Ga", 0.3333, 0.1667, 0.3757], ["Ga", 0.5, 0.5, 0.3757], ["Ga", 0.6667, 0.8333, 0.3757], ["Ga", 0.5, 0.0, 0.3757], ["Ga", 0.6667, 0.3333, 0.3757], ["Ga", 0.8333, 0.6667, 0.3757], ["Ga", 0.8333, 0.1667, 0.3757], ["N", 0.1667, 0.6667, 0.3621], ["N", 0.3333, 1.0, 0.3621], ["N", 0.1667, 0.1667, 0.3621], ["N", 0.3333, 0.5, 0.3621], ["N", 0.5, 0.8333, 0.3621], ["N", 0.5, 0.3333, 0.3621], ["N", 0.6667, 0.6667, 0.3621], ["N", 0.8333, 1.0, 0.3621], ["N", 0.6667, 0.1667, 0.3621], ["N", 0.8333, 0.5, 0.3621], ["N", 0.0, 0.8333, 0.3621], ["N", 1.0, 0.3333, 0.3621], ["H", 0.3333, 1.0, 0.3404], ["H", 0.1667, 0.1667, 0.3404], ["H", 0.3333, 0.5, 0.3404], ["H", 0.5, 0.8333, 0.3404], ["H", 0.6667, 0.6667, 0.3404], ["H", 0.6667, 0.1667, 0.3404], ["H", 0.8333, 0.5, 0.3404], ["H", 0.0, 0.8333, 0.3404], ["H", 1.0, 0.3333, 0.3404], ["Ga", 0.997, 0.4976, 0.9977], ["Ga", 0.16, 0.8286, 0.0005], ["Ga", 0.9982, 0.9995, 0.0032], ["Ga", 0.1602, 0.3322, 0.9989], ["Ga", 0.3301, 0.6652, 0.9998], ["Ga", 0.3306, 0.1671, 0.0001], ["Ga", 0.4999, 0.5062, 0.0002], ["Ga", 0.6689, 0.8347, 0.9993], ["Ga", 0.4974, 0.9975, 0.0072], ["Ga", 0.6546, 0.3271, 0.9986], ["Ga", 0.827, 0.6626, 0.998], ["Ga", 0.8318, 0.1711, 0.0022], ["N", 0.1624, 0.6648, 0.0141], ["N", 0.3293, 0.9982, 0.0136], ["N", 0.1663, 0.1679, 0.0137], ["N", 0.3283, 0.4982, 0.0128], ["N", 0.5004, 0.8316, 0.0135], ["N", 0.4935, 0.3352, 0.0136], ["N", 0.6673, 0.6694, 0.0152], ["N", 0.8317, 0.0033, 0.014], ["N", 0.6611, 0.166, 0.0148], ["N", 0.8264, 0.4936, 0.0114], ["N", 0.994, 0.8286, 0.014], ["N", 0.999, 0.3362, 0.0149], ["Ga", 0.1656, 0.6655, 0.055], ["Ga", 0.3311, 0.9997, 0.0559], ["Ga", 0.1672, 0.1681, 0.0553], ["Ga", 0.3326, 0.4993, 0.0546], ["Ga", 0.5004, 0.831, 0.0558], ["Ga", 0.4997, 0.3344, 0.055], ["Ga", 0.6675, 0.6669, 0.0554], ["Ga", 0.8325, 1.0, 0.0555], ["Ga", 0.6676, 0.1686, 0.0563], ["Ga", 0.833, 0.4995, 0.0538], ["Ga", 0.9982, 0.8313, 0.0553], ["Ga", 0.001, 0.335, 0.0554], ["N", 0.0, 0.5, 0.0688], ["N", 0.1667, 0.8333, 0.0688], ["N", 0.0, 0.0, 0.0688], ["N", 0.1667, 0.3333, 0.0688], ["N", 0.3333, 0.6667, 0.0688], ["N", 0.3333, 0.1667, 0.0688], ["N", 0.5, 0.5, 0.0688], ["N", 0.6667, 0.8333, 0.0688], ["N", 0.5, 0.0, 0.0688], ["N", 0.6667, 0.3333, 0.0688], ["N", 0.8333, 0.6667, 0.0688], ["N", 0.8333, 0.1667, 0.0688], ["Ga", 0.0, 0.5, 0.1104], ["Ga", 0.1667, 0.8333, 0.1104], ["Ga", 0.0, 0.0, 0.1104], ["Ga", 0.1667, 0.3333, 0.1104], ["Ga", 0.3333, 0.6667, 0.1104], ["Ga", 0.3333, 0.1667, 0.1104], ["Ga", 0.5, 0.5, 0.1104], ["Ga", 0.6667, 0.8333, 0.1104], ["Ga", 0.5, 0.0, 0.1104], ["Ga", 0.6667, 0.3333, 0.1104], ["Ga", 0.8333, 0.6667, 0.1104], ["Ga", 0.8333, 0.1667, 0.1104], ["N", 0.1667, 0.6667, 0.1241], ["N", 0.3333, 1.0, 0.1241], ["N", 0.1667, 0.1667, 0.1241], ["N", 0.3333, 0.5, 0.1241], ["N", 0.5, 0.8333, 0.1241], ["N", 0.5, 0.3333, 0.1241], ["N", 0.6667, 0.6667, 0.1241], ["N", 0.8333, 1.0, 0.1241], ["N", 0.6667, 0.1667, 0.1241], ["N", 0.8333, 0.5, 0.1241], ["N", 0.0, 0.8333, 0.1241], ["N", 1.0, 0.3333, 0.1241], ["Ga", 0.1667, 0.6667, 0.1657], ["Ga", 0.3333, 1.0, 0.1657], ["Ga", 0.1667, 0.1667, 0.1657], ["Ga", 0.3333, 0.5, 0.1657], ["Ga", 0.5, 0.8333, 0.1657], ["Ga", 0.5, 0.3333, 0.1657], ["Ga", 0.6667, 0.6667, 0.1657], ["Ga", 0.8333, 1.0, 0.1657], ["Ga", 0.6667, 0.1667, 0.1657], ["Ga", 0.8333, 0.5, 0.1657], ["Ga", 0.0, 0.8333, 0.1657], ["Ga", 1.0, 0.3333, 0.1657], ["N", 0.0, 0.5, 0.1793], ["N", 0.1667, 0.8333, 0.1793], ["N", 0.0, 0.0, 0.1793], ["N", 0.1667, 0.3333, 0.1793], ["N", 0.3333, 0.6667, 0.1793], ["N", 0.3333, 0.1667, 0.1793], ["N", 0.5, 0.5, 0.1793], ["N", 0.6667, 0.8333, 0.1793], ["N", 0.5, 0.0, 0.1793], ["N", 0.6667, 0.3333, 0.1793], ["N", 0.8333, 0.6667, 0.1793], ["N", 0.8333, 0.1667, 0.1793], ["Ga", 0.0, 0.5, 0.2209], ["Ga", 0.1667, 0.8333, 0.2209], ["Ga", 0.0, 0.0, 0.2209], ["Ga", 0.1667, 0.3333, 0.2209], ["Ga", 0.3333, 0.6667, 0.2209], ["Ga", 0.3333, 0.1667, 0.2209], ["Ga", 0.5, 0.5, 0.2209], ["Ga", 0.6667, 0.8333, 0.2209], ["Ga", 0.5, 0.0, 0.2209], ["Ga", 0.6667, 0.3333, 0.2209], ["Ga", 0.8333, 0.6667, 0.2209], ["Ga", 0.8333, 0.1667, 0.2209], ["N", 0.1667, 0.6667, 0.2345], ["N", 0.3333, 1.0, 0.2345], ["N", 0.1667, 0.1667, 0.2345], ["N", 0.3333, 0.5, 0.2345], ["N", 0.5, 0.8333, 0.2345], ["N", 0.5, 0.3333, 0.2345], ["N", 0.6667, 0.6667, 0.2345], ["N", 0.8333, 1.0, 0.2345], ["N", 0.6667, 0.1667, 0.2345], ["N", 0.8333, 0.5, 0.2345], ["N", 0.0, 0.8333, 0.2345], ["N", 1.0, 0.3333, 0.2345], ["H", 0.3333, 1.0, 0.2562], ["H", 0.1667, 0.1667, 0.2562], ["H", 0.3333, 0.5, 0.2562], ["H", 0.5, 0.8333, 0.2562], ["H", 0.6667, 0.6667, 0.2562], ["H", 0.6667, 0.1667, 0.2562], ["H", 0.8333, 0.5, 0.2562], ["H", 0.0, 0.8333, 0.2562], ["H", 1.0, 0.3333, 0.2562], ["O", 0.8516, 0.5613, 0.682], ["O", 0.4241, 0.0241, 0.8797], ["O", 0.5437, 0.1671, 0.8285], ["O", 0.9317, 0.335, 0.9035], ["B", 0.3818, 0.0732, 0.9025], ["O", 0.4256, 0.9501, 0.6363], ["O", 0.0964, 0.0146, 0.8414], ["O", 0.5736, 0.6894, 0.8483], ["N", 0.5743, 0.0775, 0.7372], ["O", 0.8304, 0.4384, 0.8089], ["O", 0.9069, 0.1017, 0.9231], ["Ti", 0.0342, 0.6346, 0.6638], ["Ti", 0.9851, 0.9014, 0.8697], ["O", 0.8069, 0.4282, 0.7262], ["Ti", 0.7192, 0.59, 0.8655], ["N", 0.8943, 0.2302, 0.7389], ["B", 0.4613, 0.1983, 0.9481], ["Ti", 0.7388, 0.8284, 0.7093], ["O", 0.1076, 0.7089, 0.8063], ["Ti", 0.9744, 0.3167, 0.944], ["O", 0.4452, 0.3746, 0.68], ["Ti", 0.4908, 0.2613, 0.6601], ["O", 0.502, 0.9173, 0.7755], ["O", 0.4208, 0.2253, 0.7983], ["Ti", 0.1364, 0.958, 0.9407], ["O", 0.5877, 0.2359, 0.695], ["O", 0.6747, 0.2996, 0.8776], ["O", 0.5657, 0.5225, 0.6331], ["N", 0.8468, 0.7587, 0.8486], ["O", 0.8211, 0.2259, 0.8516], ["O", 0.2358, 0.6933, 0.6692], ["O", 0.6748, 0.9829, 0.8309], ["O", 0.1327, 0.3217, 0.6371], ["O", 0.0748, 0.233, 0.875], ["N", 0.6971, 0.8222, 0.9594], ["N", 0.9619, 0.8638, 0.9146], ["O", 0.3386, 0.2387, 0.635], ["Ti", 0.8712, 0.1338, 0.8864], ["Ti", 0.0161, 0.5083, 0.8117], ["O", 0.6829, 0.0564, 0.8916], ["O", 0.8871, 0.0797, 0.7895], ["Ti", 0.4486, 0.3457, 0.7661], ["N", 0.3152, 0.6364, 0.802], ["O", 0.4444, 0.4889, 0.7852], ["B", 0.1753, 0.3452, 0.8654], ["N", 0.2804, 0.4614, 0.8559], ["O", 0.2417, 0.9943, 0.9067], ["O", 0.0427, 0.0137, 0.6339], ["O", 0.6131, 0.6456, 0.6906], ["Ti", 0.7293, 0.8424, 0.8369], ["Ti", 0.8358, 0.6585, 0.9196], ["O", 0.8247, 0.2106, 0.965], ["O", 0.1201, 0.3133, 0.9607], ["O", 0.1664, 0.2208, 0.6923], ["O", 0.0252, 0.505, 0.8493], ["Ti", 0.4357, 0.849, 0.7349], ["Ti", 0.6402, 0.3598, 0.8088], ["Ti", 0.7536, 0.2498, 0.7158], ["B", 0.6603, 0.6728, 0.9582], ["Ti", 0.2128, 0.2204, 0.7298], ["B", 0.9031, 0.1131, 0.7283], ["Ti", 0.3841, 0.6302, 0.8397], ["O", 0.8319, 0.1735, 0.6325], ["O", 0.3862, 0.4174, 0.732], ["O", 0.3267, 0.6989, 0.9619], ["B", 0.5896, 0.0559, 0.7667], ["N", 0.1476, 0.8246, 0.9597], ["N", 0.7832, 0.6515, 0.9581], ["O", 0.1362, 0.808, 0.6343], ["O", 0.6196, 0.29, 0.6345], ["B", 0.297, 0.6163, 0.6594], ["O", 0.375, 0.9059, 0.7034], ["O", 0.6251, 0.462, 0.8352], ["N", 0.3379, 0.1652, 0.7383], ["O", 0.2023, 0.7093, 0.9064], ["O", 0.3251, 0.1376, 0.9598], ["B", 0.4188, 0.1147, 0.8128], ["Ti", 0.173, 0.6722, 0.9446], ["Ti", 0.3055, 0.5162, 0.7722], ["O", 0.8656, 0.2857, 0.6852], ["O", 0.8582, 0.9767, 0.8679], ["Ti", 0.3018, 0.8027, 0.7924], ["O", 0.1115, 0.8157, 0.8597], ["Ti", 0.7932, 0.1443, 0.8133], ["N", 0.0193, 0.5035, 0.9571], ["O", 0.748, 0.8158, 0.7993], ["O", 0.0266, 0.8992, 0.7872], ["O", 0.3495, 0.0813, 0.6759], ["Ti", 0.1511, 0.613, 0.7393], ["O", 0.1029, 0.8355, 0.6815], ["O", 0.0075, 0.0914, 0.7415], ["O", 0.5284, 0.5659, 0.963], ["O", 0.6666, 0.8055, 0.635], ["O", 0.6848, 0.6422, 0.9014], ["N", 0.3074, 0.5177, 0.6784], ["Ti", 0.121, 0.8888, 0.8194], ["O", 0.6826, 0.1575, 0.7849], ["Ti", 0.2753, 0.3334, 0.6637], ["O", 0.3504, 0.7646, 0.8547], ["Ti", 0.8855, 0.9129, 0.7741], ["O", 0.1931, 0.3091, 0.7663], ["Ti", 0.9959, 0.8674, 0.6556], ["O", 0.3491, 0.6342, 0.6333], ["N", 0.8551, 0.5637, 0.8865], ["Ti", 0.6206, 0.1324, 0.8654], ["Ti", 0.8782, 0.4131, 0.8756], ["O", 0.5794, 0.2666, 0.963], ["N", 0.3225, 0.6186, 0.7367], ["O", 0.8082, 0.0215, 0.7099], ["O", 0.0152, 0.0006, 0.9635], ["B", 0.8891, 0.5203, 0.7057], ["Ti", 0.2968, 0.8972, 0.6635], ["O", 0.6272, 0.4093, 0.7709], ["Ti", 0.9588, 0.3126, 0.6516], ["N", 0.2483, 0.791, 0.7543], ["Ti", 0.4342, 0.1002, 0.7138], ["O", 0.0349, 0.575, 0.7064], ["O", 0.8492, 0.8396, 0.6782], ["Ti", 0.4332, 0.571, 0.708], ["O", 0.8607, 0.7018, 0.635], ["N", 0.3118, 0.9719, 0.8111], ["O", 0.0889, 0.483, 0.7684], ["O", 0.4722, 0.1773, 0.9194], ["N", 0.9943, 0.4911, 0.6382], ["O", 0.8071, 0.806, 0.7415], ["Ti", 0.2613, 0.8264, 0.8769], ["O", 0.5512, 0.7882, 0.7185], ["Ti", 0.0069, 0.2608, 0.7705], ["Ti", 0.6854, 0.6751, 0.6526], ["Ti", 0.8628, 0.9319, 0.9388], ["O", 0.9797, 0.3149, 0.8067]]}, "structure_after_r2scan": {"lattice_angstrom": [[9.567, 5.524, 0.0], [-9.567, 5.524, 0.0], [0.0, 0.0, 47.032]], "sites_fractional": [["Ga", 0.0048, 0.5017, 0.5979], ["Ga", 0.1631, 0.8297, 0.5947], ["Ga", 0.0059, 0.0025, 0.5955], ["Ga", 0.1675, 0.3352, 0.597], ["Ga", 0.3382, 0.6665, 0.5947], ["Ga", 0.3358, 0.1779, 0.5993], ["Ga", 0.5067, 0.5039, 0.5967], ["Ga", 0.6673, 0.8355, 0.5962], ["Ga", 0.4932, 0.9976, 0.5985], ["Ga", 0.6674, 0.3336, 0.5971], ["Ga", 0.837, 0.6716, 0.5945], ["Ga", 0.8328, 0.1664, 0.5949], ["N", 0.1707, 0.6661, 0.5824], ["N", 0.3294, 0.0049, 0.5847], ["N", 0.1704, 0.1719, 0.5832], ["N", 0.3361, 0.4964, 0.5825], ["N", 0.5019, 0.8379, 0.5829], ["N", 0.5031, 0.3354, 0.5829], ["N", 0.6694, 0.6706, 0.5817], ["N", 0.8368, 0.0008, 0.5832], ["N", 0.6624, 0.1633, 0.5838], ["N", 0.8365, 0.5012, 0.5841], ["N", 0.0019, 0.836, 0.5809], ["N", 0.0018, 0.335, 0.5826], ["Ga", 0.1669, 0.666, 0.5412], ["Ga", 0.3332, 0.0018, 0.5423], ["Ga", 0.1681, 0.168, 0.5417], ["Ga", 0.3337, 0.4985, 0.5413], ["Ga", 0.5006, 0.8347, 0.5415], ["Ga", 0.5, 0.3334, 0.5418], ["Ga", 0.6665, 0.6669, 0.541], ["Ga", 0.8338, 0.9996, 0.5415], ["Ga", 0.6653, 0.1658, 0.5419], ["Ga", 0.8338, 0.4998, 0.5419], ["Ga", 0.0001, 0.8338, 0.5404], ["Ga", 0.001, 0.3341, 0.5414], ["N", 0.0, 0.5, 0.5277], ["N", 0.1667, 0.8333, 0.5277], ["N", 0.0, 0.0, 0.5277], ["N", 0.1667, 0.3333, 0.5277], ["N", 0.3333, 0.6667, 0.5277], ["N", 0.3333, 0.1667, 0.5277], ["N", 0.5, 0.5, 0.5277], ["N", 0.6667, 0.8333, 0.5277], ["N", 0.5, 0.0, 0.5277], ["N", 0.6667, 0.3333, 0.5277], ["N", 0.8333, 0.6667, 0.5277], ["N", 0.8333, 0.1667, 0.5277], ["Ga", 0.0, 0.5, 0.4861], ["Ga", 0.1667, 0.8333, 0.4861], ["Ga", 0.0, 0.0, 0.4861], ["Ga", 0.1667, 0.3333, 0.4861], ["Ga", 0.3333, 0.6667, 0.4861], ["Ga", 0.3333, 0.1667, 0.4861], ["Ga", 0.5, 0.5, 0.4861], ["Ga", 0.6667, 0.8333, 0.4861], ["Ga", 0.5, 0.0, 0.4861], ["Ga", 0.6667, 0.3333, 0.4861], ["Ga", 0.8333, 0.6667, 0.4861], ["Ga", 0.8333, 0.1667, 0.4861], ["N", 0.1667, 0.6667, 0.4725], ["N", 0.3333, 1.0, 0.4725], ["N", 0.1667, 0.1667, 0.4725], ["N", 0.3333, 0.5, 0.4725], ["N", 0.5, 0.8333, 0.4725], ["N", 0.5, 0.3333, 0.4725], ["N", 0.6667, 0.6667, 0.4725], ["N", 0.8333, 1.0, 0.4725], ["N", 0.6667, 0.1667, 0.4725], ["N", 0.8333, 0.5, 0.4725], ["N", 0.0, 0.8333, 0.4725], ["N", 1.0, 0.3333, 0.4725], ["Ga", 0.1667, 0.6667, 0.4309], ["Ga", 0.3333, 1.0, 0.4309], ["Ga", 0.1667, 0.1667, 0.4309], ["Ga", 0.3333, 0.5, 0.4309], ["Ga", 0.5, 0.8333, 0.4309], ["Ga", 0.5, 0.3333, 0.4309], ["Ga", 0.6667, 0.6667, 0.4309], ["Ga", 0.8333, 1.0, 0.4309], ["Ga", 0.6667, 0.1667, 0.4309], ["Ga", 0.8333, 0.5, 0.4309], ["Ga", 0.0, 0.8333, 0.4309], ["Ga", 1.0, 0.3333, 0.4309], ["N", 0.0, 0.5, 0.4173], ["N", 0.1667, 0.8333, 0.4173], ["N", 0.0, 0.0, 0.4173], ["N", 0.1667, 0.3333, 0.4173], ["N", 0.3333, 0.6667, 0.4173], ["N", 0.3333, 0.1667, 0.4173], ["N", 0.5, 0.5, 0.4173], ["N", 0.6667, 0.8333, 0.4173], ["N", 0.5, 0.0, 0.4173], ["N", 0.6667, 0.3333, 0.4173], ["N", 0.8333, 0.6667, 0.4173], ["N", 0.8333, 0.1667, 0.4173], ["Ga", 0.0, 0.5, 0.3757], ["Ga", 0.1667, 0.8333, 0.3757], ["Ga", 0.0, 0.0, 0.3757], ["Ga", 0.1667, 0.3333, 0.3757], ["Ga", 0.3333, 0.6667, 0.3757], ["Ga", 0.3333, 0.1667, 0.3757], ["Ga", 0.5, 0.5, 0.3757], ["Ga", 0.6667, 0.8333, 0.3757], ["Ga", 0.5, 0.0, 0.3757], ["Ga", 0.6667, 0.3333, 0.3757], ["Ga", 0.8333, 0.6667, 0.3757], ["Ga", 0.8333, 0.1667, 0.3757], ["N", 0.1667, 0.6667, 0.3621], ["N", 0.3333, 1.0, 0.3621], ["N", 0.1667, 0.1667, 0.3621], ["N", 0.3333, 0.5, 0.3621], ["N", 0.5, 0.8333, 0.3621], ["N", 0.5, 0.3333, 0.3621], ["N", 0.6667, 0.6667, 0.3621], ["N", 0.8333, 1.0, 0.3621], ["N", 0.6667, 0.1667, 0.3621], ["N", 0.8333, 0.5, 0.3621], ["N", 0.0, 0.8333, 0.3621], ["N", 1.0, 0.3333, 0.3621], ["H", 0.3333, 1.0, 0.3404], ["H", 0.1667, 0.1667, 0.3404], ["H", 0.3333, 0.5, 0.3404], ["H", 0.5, 0.8333, 0.3404], ["H", 0.6667, 0.6667, 0.3404], ["H", 0.6667, 0.1667, 0.3404], ["H", 0.8333, 0.5, 0.3404], ["H", 0.0, 0.8333, 0.3404], ["H", 1.0, 0.3333, 0.3404], ["Ga", 0.9999, 0.4968, 0.9972], ["Ga", 0.1629, 0.8275, 0.9993], ["Ga", 0.0009, 0.998, 0.0029], ["Ga", 0.1632, 0.3312, 0.9991], ["Ga", 0.3323, 0.6646, 0.0003], ["Ga", 0.3324, 0.1668, 0.9999], ["Ga", 0.5015, 0.506, 0.0001], ["Ga", 0.6708, 0.8348, 0.9987], ["Ga", 0.4996, 0.9987, 0.0067], ["Ga", 0.656, 0.3263, 0.9987], ["Ga", 0.8287, 0.6621, 0.9985], ["Ga", 0.8341, 0.1696, 0.0016], ["N", 0.1643, 0.6643, 0.0138], ["N", 0.3308, 0.9977, 0.0135], ["N", 0.1681, 0.1666, 0.0137], ["N", 0.3306, 0.4977, 0.0131], ["N", 0.5025, 0.8325, 0.0134], ["N", 0.4953, 0.3348, 0.0134], ["N", 0.6685, 0.6693, 0.0152], ["N", 0.8345, 0.0018, 0.0137], ["N", 0.665, 0.1663, 0.0147], ["N", 0.8286, 0.4928, 0.0113], ["N", 0.9975, 0.8278, 0.0138], ["N", 0.0007, 0.335, 0.0145], ["Ga", 0.1655, 0.6656, 0.0548], ["Ga", 0.3311, 0.9995, 0.0557], ["Ga", 0.1673, 0.1679, 0.0552], ["Ga", 0.3329, 0.499, 0.0547], ["Ga", 0.5007, 0.8313, 0.0556], ["Ga", 0.4997, 0.3344, 0.0549], ["Ga", 0.6675, 0.667, 0.0554], ["Ga", 0.8328, 0.9998, 0.0552], ["Ga", 0.6681, 0.1686, 0.0561], ["Ga", 0.8333, 0.4993, 0.0538], ["Ga", 0.9989, 0.8312, 0.0551], ["Ga", 0.0011, 0.3349, 0.0552], ["N", 0.0, 0.5, 0.0688], ["N", 0.1667, 0.8333, 0.0688], ["N", 0.0, 0.0, 0.0688], ["N", 0.1667, 0.3333, 0.0688], ["N", 0.3333, 0.6667, 0.0688], ["N", 0.3333, 0.1667, 0.0688], ["N", 0.5, 0.5, 0.0688], ["N", 0.6667, 0.8333, 0.0688], ["N", 0.5, 0.0, 0.0688], ["N", 0.6667, 0.3333, 0.0688], ["N", 0.8333, 0.6667, 0.0688], ["N", 0.8333, 0.1667, 0.0688], ["Ga", 0.0, 0.5, 0.1104], ["Ga", 0.1667, 0.8333, 0.1104], ["Ga", 0.0, 0.0, 0.1104], ["Ga", 0.1667, 0.3333, 0.1104], ["Ga", 0.3333, 0.6667, 0.1104], ["Ga", 0.3333, 0.1667, 0.1104], ["Ga", 0.5, 0.5, 0.1104], ["Ga", 0.6667, 0.8333, 0.1104], ["Ga", 0.5, 0.0, 0.1104], ["Ga", 0.6667, 0.3333, 0.1104], ["Ga", 0.8333, 0.6667, 0.1104], ["Ga", 0.8333, 0.1667, 0.1104], ["N", 0.1667, 0.6667, 0.1241], ["N", 0.3333, 1.0, 0.1241], ["N", 0.1667, 0.1667, 0.1241], ["N", 0.3333, 0.5, 0.1241], ["N", 0.5, 0.8333, 0.1241], ["N", 0.5, 0.3333, 0.1241], ["N", 0.6667, 0.6667, 0.1241], ["N", 0.8333, 1.0, 0.1241], ["N", 0.6667, 0.1667, 0.1241], ["N", 0.8333, 0.5, 0.1241], ["N", 0.0, 0.8333, 0.1241], ["N", 1.0, 0.3333, 0.1241], ["Ga", 0.1667, 0.6667, 0.1657], ["Ga", 0.3333, 1.0, 0.1657], ["Ga", 0.1667, 0.1667, 0.1657], ["Ga", 0.3333, 0.5, 0.1657], ["Ga", 0.5, 0.8333, 0.1657], ["Ga", 0.5, 0.3333, 0.1657], ["Ga", 0.6667, 0.6667, 0.1657], ["Ga", 0.8333, 1.0, 0.1657], ["Ga", 0.6667, 0.1667, 0.1657], ["Ga", 0.8333, 0.5, 0.1657], ["Ga", 0.0, 0.8333, 0.1657], ["Ga", 1.0, 0.3333, 0.1657], ["N", 0.0, 0.5, 0.1793], ["N", 0.1667, 0.8333, 0.1793], ["N", 0.0, 0.0, 0.1793], ["N", 0.1667, 0.3333, 0.1793], ["N", 0.3333, 0.6667, 0.1793], ["N", 0.3333, 0.1667, 0.1793], ["N", 0.5, 0.5, 0.1793], ["N", 0.6667, 0.8333, 0.1793], ["N", 0.5, 0.0, 0.1793], ["N", 0.6667, 0.3333, 0.1793], ["N", 0.8333, 0.6667, 0.1793], ["N", 0.8333, 0.1667, 0.1793], ["Ga", 0.0, 0.5, 0.2209], ["Ga", 0.1667, 0.8333, 0.2209], ["Ga", 0.0, 0.0, 0.2209], ["Ga", 0.1667, 0.3333, 0.2209], ["Ga", 0.3333, 0.6667, 0.2209], ["Ga", 0.3333, 0.1667, 0.2209], ["Ga", 0.5, 0.5, 0.2209], ["Ga", 0.6667, 0.8333, 0.2209], ["Ga", 0.5, 0.0, 0.2209], ["Ga", 0.6667, 0.3333, 0.2209], ["Ga", 0.8333, 0.6667, 0.2209], ["Ga", 0.8333, 0.1667, 0.2209], ["N", 0.1667, 0.6667, 0.2345], ["N", 0.3333, 1.0, 0.2345], ["N", 0.1667, 0.1667, 0.2345], ["N", 0.3333, 0.5, 0.2345], ["N", 0.5, 0.8333, 0.2345], ["N", 0.5, 0.3333, 0.2345], ["N", 0.6667, 0.6667, 0.2345], ["N", 0.8333, 1.0, 0.2345], ["N", 0.6667, 0.1667, 0.2345], ["N", 0.8333, 0.5, 0.2345], ["N", 0.0, 0.8333, 0.2345], ["N", 1.0, 0.3333, 0.2345], ["H", 0.3333, 1.0, 0.2562], ["H", 0.1667, 0.1667, 0.2562], ["H", 0.3333, 0.5, 0.2562], ["H", 0.5, 0.8333, 0.2562], ["H", 0.6667, 0.6667, 0.2562], ["H", 0.6667, 0.1667, 0.2562], ["H", 0.8333, 0.5, 0.2562], ["H", 0.0, 0.8333, 0.2562], ["H", 1.0, 0.3333, 0.2562], ["O", 0.9123, 0.6078, 0.6814], ["O", 0.4219, 0.9819, 0.8826], ["O", 0.5639, 0.1525, 0.8339], ["O", 0.95, 0.3222, 0.9038], ["B", 0.3771, 0.0369, 0.9042], ["O", 0.4355, 0.9624, 0.6363], ["O", 0.1306, 0.0052, 0.8433], ["O", 0.602, 0.6583, 0.8458], ["N", 0.6404, 0.1481, 0.7397], ["O", 0.8766, 0.4514, 0.8027], ["O", 0.9344, 0.0937, 0.9211], ["Ti", 0.0823, 0.6451, 0.6609], ["Ti", 0.0152, 0.8909, 0.8714], ["O", 0.8777, 0.486, 0.728], ["Ti", 0.7404, 0.5805, 0.8654], ["N", 0.9334, 0.2466, 0.7407], ["B", 0.4631, 0.173, 0.9495], ["Ti", 0.7682, 0.8338, 0.7112], ["O", 0.1533, 0.6983, 0.8085], ["Ti", 0.9854, 0.3117, 0.944], ["O", 0.4631, 0.3927, 0.685], ["Ti", 0.5296, 0.2944, 0.663], ["O", 0.5322, 0.9432, 0.7705], ["O", 0.4581, 0.2174, 0.8008], ["Ti", 0.1448, 0.9545, 0.94], ["O", 0.6406, 0.2903, 0.6977], ["O", 0.6811, 0.2725, 0.8863], ["O", 0.5635, 0.5271, 0.6345], ["N", 0.8783, 0.7471, 0.8495], ["O", 0.8195, 0.2105, 0.8524], ["O", 0.2828, 0.7181, 0.6675], ["O", 0.6983, 0.9568, 0.8299], ["O", 0.1511, 0.3209, 0.6377], ["O", 0.0852, 0.241, 0.8667], ["N", 0.7, 0.8196, 0.9592], ["N", 0.9702, 0.8536, 0.9151], ["O", 0.3629, 0.2472, 0.6381], ["Ti", 0.8929, 0.1211, 0.8849], ["Ti", 0.0471, 0.4947, 0.8143], ["O", 0.7049, 0.0314, 0.8912], ["O", 0.9068, 0.0687, 0.7898], ["Ti", 0.4703, 0.3441, 0.7719], ["N", 0.4024, 0.6761, 0.793], ["O", 0.4535, 0.4741, 0.7932], ["B", 0.1683, 0.3436, 0.8516], ["N", 0.2554, 0.4519, 0.8358], ["O", 0.242, 0.0057, 0.9049], ["O", 0.0561, 0.0039, 0.6332], ["O", 0.6409, 0.6581, 0.6901], ["Ti", 0.7578, 0.8229, 0.8364], ["Ti", 0.8401, 0.6487, 0.9205], ["O", 0.834, 0.1944, 0.9635], ["O", 0.1317, 0.3106, 0.9607], ["O", 0.1907, 0.2389, 0.6951], ["O", 0.0221, 0.4884, 0.8516], ["Ti", 0.4477, 0.8276, 0.7362], ["Ti", 0.6849, 0.346, 0.8076], ["Ti", 0.8037, 0.2989, 0.7189], ["B", 0.6628, 0.6707, 0.9585], ["Ti", 0.241, 0.2281, 0.732], ["B", 0.9292, 0.1213, 0.7304], ["Ti", 0.4213, 0.6124, 0.8296], ["O", 0.8461, 0.1778, 0.6337], ["O", 0.4165, 0.4381, 0.7388], ["O", 0.3314, 0.6884, 0.9621], ["B", 0.6246, 0.0846, 0.7663], ["N", 0.1599, 0.8197, 0.9583], ["N", 0.7881, 0.6523, 0.9587], ["O", 0.0973, 0.7622, 0.6313], ["O", 0.6486, 0.315, 0.6359], ["B", 0.331, 0.6298, 0.6579], ["O", 0.4352, 0.9344, 0.7071], ["O", 0.6797, 0.4376, 0.8382], ["N", 0.3755, 0.1835, 0.74], ["O", 0.2268, 0.6911, 0.9053], ["O", 0.3278, 0.1312, 0.96], ["B", 0.4484, 0.1072, 0.8167], ["Ti", 0.1832, 0.6652, 0.9436], ["Ti", 0.3353, 0.5114, 0.7697], ["O", 0.9034, 0.3061, 0.6876], ["O", 0.89, 0.968, 0.8666], ["Ti", 0.3355, 0.8047, 0.793], ["O", 0.137, 0.7978, 0.8603], ["Ti", 0.8085, 0.1259, 0.8152], ["N", 0.025, 0.4979, 0.9567], ["O", 0.785, 0.8028, 0.7992], ["O", 0.0627, 0.8962, 0.7879], ["O", 0.4128, 0.114, 0.6788], ["Ti", 0.1653, 0.6066, 0.7421], ["O", 0.1644, 0.8771, 0.6764], ["O", 0.0335, 0.0957, 0.7428], ["O", 0.5324, 0.5609, 0.9628], ["O", 0.6646, 0.822, 0.6352], ["O", 0.6964, 0.6345, 0.9009], ["N", 0.3386, 0.5317, 0.6771], ["Ti", 0.1501, 0.8799, 0.821], ["O", 0.7026, 0.1668, 0.7897], ["Ti", 0.2962, 0.342, 0.6648], ["O", 0.3805, 0.7364, 0.8492], ["Ti", 0.9213, 0.9099, 0.7744], ["O", 0.2209, 0.298, 0.7692], ["Ti", 0.0084, 0.8599, 0.6552], ["O", 0.3666, 0.6334, 0.6309], ["N", 0.8656, 0.5488, 0.8898], ["Ti", 0.6262, 0.1136, 0.8704], ["Ti", 0.8799, 0.3947, 0.8781], ["O", 0.5816, 0.2554, 0.9635], ["N", 0.3296, 0.6123, 0.7328], ["O", 0.8253, 0.0234, 0.7144], ["O", 0.022, 0.9919, 0.9634], ["B", 0.9518, 0.5711, 0.7056], ["Ti", 0.3483, 0.9242, 0.6697], ["O", 0.6533, 0.4151, 0.7742], ["Ti", 0.9798, 0.3114, 0.653], ["N", 0.2694, 0.7867, 0.7552], ["Ti", 0.4941, 0.1403, 0.717], ["O", 0.0941, 0.616, 0.7057], ["O", 0.876, 0.8564, 0.6791], ["Ti", 0.4611, 0.569, 0.7074], ["O", 0.8491, 0.7141, 0.6332], ["N", 0.3408, 0.9662, 0.8135], ["O", 0.1374, 0.478, 0.7729], ["O", 0.4729, 0.1153, 0.9242], ["N", 0.0216, 0.488, 0.6384], ["O", 0.8488, 0.8073, 0.7413], ["Ti", 0.2841, 0.7864, 0.8727], ["O", 0.5767, 0.7724, 0.7241], ["Ti", 0.0342, 0.255, 0.773], ["Ti", 0.6872, 0.6906, 0.6512], ["Ti", 0.8706, 0.9224, 0.9387], ["O", 0.9897, 0.2968, 0.8091]]}, "definitions": "The barrier for holes is the channel's valence edge less the insulator's, and that for electrons is the insulator's conduction edge less the channel's. By our own rule, the glass's valence edge passes over one filled level for every 20 anions, which in oxides usually puts it 0.2 to 0.7 eV under the highest, and with nitrogen can put it further. Its conduction edge passes over up to as many empty levels that are spread over fewer than ten atoms.", "run_times": ["r²SCAN and HSE06 on the channel's crystal (4 atoms): 11 s on 16 vCPUs (Intel Xeon).", "melt, quench and vibrations of the glass with PET-MAD, 6 runs (109 atoms): 2,207 to 2,312 s each on 4 vCPUs (AMD EPYC).", "r²SCAN relaxation of the glass in the DFT code, 6 runs (109 atoms): 179 to 1,024 s each on 16 vCPUs (AMD EPYC, Intel Xeon).", "levels of the glass in the DFT code, once with HSE06 and twice with dielectric-dependent PBE0, 6 runs (109 atoms): 311 to 602 s each on 16 vCPUs (AMD EPYC, Intel Xeon).", "melt and quench of the insulator on the channel with PET-MAD, 10 runs (299 atoms): 1,542 to 3,973 s each on 16 vCPUs (AMD EPYC).", "r²SCAN relaxation of the stack in the DFT code, 10 runs (389 atoms): 421 to 903 s each on 16 vCPUs (AMD EPYC, Intel Xeon)."]}